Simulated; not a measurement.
{"formula": "Tm2CdS4", "space_group": "Fd-3m", "property": "formation and cohesive energy", "units": {"formation energy": "eV per atom"}, "notes": ["These energies are for 0 K, without zero-point motion, and without spin–orbit coupling unless their method names it.", "The starting structure is a calculated one from the Materials Project, with 14 atoms in the primitive cell.", "Our PAW files hold the 4f electrons of Tm in the core, as those of a trivalent ion, so its 4f moments and levels are left out unless a method treats that shell by name.", "A method without structure_from relaxed the crystal itself. Its time sums all of its runs on this crystal, with any search of magnetic orders. A method with structure_from starts from that ground state, whose runs its time leaves out, and so does one with relaxed_again_from, which then relaxes the crystal by its own method. Runs on elements and free atoms, which many crystals share, are mostly left out too. Machines differ, so like runs' times can differ severalfold. K-points are counted before symmetry."], "calculated": {"the local density approximation": [{"method": "LDA", "program": "our DFT code", "notes": ["Its PAW files were made for PBE, and in tests two programs' LDA formation energies typically differed by 0.01 eV per atom, and by 0.02 in oxides."], "values": {"formation energy": -1.727}, "vCPU_hours": 0.054, "longest_run": "Our DFT code, LDA relaxation (14 atoms, 4×4×4 k-mesh, 5 steps): 15 s on 4 vCPUs (AMD EPYC)"}], "GGAs": [{"method": "BLYP", "program": "our DFT code", "values": {"formation energy": -1.781}, "vCPU_hours": 0.06, "longest_run": "Our DFT code, BLYP relaxation (14 atoms, 3×3×3 k-mesh, 8 steps): 24 s on 4 vCPUs (AMD EPYC)"}, {"method": "PBE", "program": "VASP 6.6.1", "values": {"formation energy": -1.687}}, {"method": "PBE", "program": "our DFT code", "values": {"formation energy": -1.696}, "vCPU_hours": 0.051, "longest_run": "Our DFT code, PBE relaxation (14 atoms, 3×3×3 k-mesh, 7 steps): 15 s on 4 vCPUs (AMD EPYC)"}, {"method": "PBEsol", "program": "our DFT code", "values": {"formation energy": -1.704}, "vCPU_hours": 0.046, "longest_run": "Our DFT code, PBEsol relaxation (14 atoms, 3×3×3 k-mesh, 5 steps): 15 s on 4 vCPUs (AMD EPYC)"}, {"method": "PBEsol", "program": "VASP 6.6.1", "values": {"formation energy": -1.695}}, {"method": "revPBE", "program": "our DFT code", "values": {"formation energy": -1.65}, "vCPU_hours": 0.052, "longest_run": "Our DFT code, revPBE relaxation (14 atoms, 3×3×3 k-mesh, 8 steps): 18 s on 4 vCPUs (AMD EPYC)"}, {"method": "RPBE", "program": "our DFT code", "values": {"formation energy": -1.647}, "vCPU_hours": 0.061, "longest_run": "Our DFT code, RPBE relaxation (14 atoms, 3×3×3 k-mesh, 8 steps): 24 s on 4 vCPUs (AMD EPYC)"}], "GGAs with dispersion forces": [{"method": "BEEF-vdW", "program": "VASP 6.6.1", "values": {"formation energy": -1.724}}, {"method": "optB86b-vdW", "program": "VASP 6.6.1", "values": {"formation energy": -1.753}}, {"method": "optB88-vdW", "program": "VASP 6.6.1", "values": {"formation energy": -1.806}}, {"method": "PBE+D3", "program": "our DFT code", "values": {"formation energy": -1.736}, "vCPU_hours": 0.043, "longest_run": "Our DFT code, PBE+D3 single point (14 atoms, 3×3×3 k-mesh, spin-polarised): 9 s on 4 vCPUs (AMD EPYC)"}, {"method": "rev-vdW-DF2", "program": "VASP 6.6.1", "values": {"formation energy": -1.753}}, {"method": "revPBE+D3", "program": "our DFT code", "values": {"formation energy": -1.749}, "vCPU_hours": 0.056, "longest_run": "Our DFT code, revPBE+D3 relaxation (14 atoms, 3×3×3 k-mesh, 7 steps): 20 s on 4 vCPUs (AMD EPYC)"}, {"method": "rVV10", "program": "VASP 6.6.1", "values": {"formation energy": -1.741}}, {"method": "vdW-DF-cx", "program": "VASP 6.6.1", "values": {"formation energy": -1.733}}, {"method": "vdW-DF2", "program": "VASP 6.6.1", "values": {"formation energy": -1.843}}, {"method": "vdW-DF3-opt2", "program": "VASP 6.6.1", "values": {"formation energy": -1.753}}], "meta-GGAs": [{"method": "LAK", "program": "VASP 6.6.1", "values": {"formation energy": -1.985}}, {"method": "MS2", "program": "VASP 6.6.1", "values": {"formation energy": -1.776}}, {"method": "OFR2", "program": "VASP 6.6.1", "notes": ["In our tests this functional took one or more elements, which it isn't run on, to energies that seem too low by over 0.1 eV per atom. A compound could do the same."], "values": {"formation energy": -1.813}}, {"method": "revTPSS", "program": "VASP 6.6.1", "notes": ["In our tests this functional took one or more elements, which it isn't run on, to energies that seem too low by over 0.1 eV per atom. A compound could do the same."], "values": {"formation energy": -1.71}}, {"method": "r²SCAN", "program": "our DFT code", "values": {}, "vCPU_hours": 0.062, "longest_run": "Our DFT code, r²SCAN single point with band energies (14 atoms, 3×3×3 k-mesh, bands at 20 k-points): 11 s on 4 vCPUs (AMD EPYC)"}, {"method": "r²SCAN", "program": "VASP 6.6.1", "values": {}}, {"method": "r²SCAN+D3", "program": "our DFT code", "values": {"formation energy": -1.976}, "vCPU_hours": 0.059, "longest_run": "Our DFT code, r²SCAN+D3 single point (14 atoms, 3×3×3 k-mesh, spin-polarised): 13 s on 4 vCPUs (AMD EPYC)"}, {"method": "r²SCAN+D4", "program": "our DFT code", "values": {"formation energy": -1.977}, "vCPU_hours": 0.059, "longest_run": "Our DFT code, r²SCAN+D4 single point (14 atoms, 3×3×3 k-mesh, spin-polarised): 14 s on 4 vCPUs (Intel Xeon)"}, {"method": "r²SCAN+rVV10", "program": "our DFT code", "values": {}, "vCPU_hours": 0.058, "longest_run": "Our DFT code, r²SCAN+rVV10 single point (14 atoms, 3×3×3 k-mesh, spin-polarised): 13 s on 4 vCPUs (AMD EPYC)"}, {"method": "SCAN", "program": "VASP 6.6.1", "values": {"formation energy": -1.928}}], "hybrid functionals": [{"method": "B3LYP", "program": "our DFT code", "values": {"formation energy": -1.974}, "vCPU_hours": 0.49, "longest_run": "Our DFT code, B3LYP relaxation (14 atoms, 16 k-points, 5 steps): 68 s on 16 vCPUs (AMD EPYC)"}, {"method": "HSE06", "program": "our DFT code", "values": {"formation energy": -1.89}, "vCPU_hours": 0.68, "longest_run": "Our DFT code, HSE06 relaxation (14 atoms, 16 k-points, 3 steps): 1.9 min on 16 vCPUs (AMD EPYC)"}, {"method": "HSE06+D3", "program": "our DFT code", "values": {}, "vCPU_hours": 0.55, "longest_run": "Our DFT code, HSE06+D3 relaxation (14 atoms, 16 k-points, 5 steps): 81 s on 16 vCPUs (AMD EPYC)"}, {"method": "HSEsol", "program": "our DFT code", "values": {"formation energy": -1.905}, "vCPU_hours": 0.6, "longest_run": "Our DFT code, HSEsol relaxation (14 atoms, 16 k-points, 5 steps): 63 s on 16 vCPUs (AMD EPYC)"}, {"method": "PBE0", "program": "our DFT code", "values": {}, "vCPU_hours": 0.68, "longest_run": "Our DFT code, PBE0 relaxation (14 atoms, 16 k-points, 3 steps): 1.9 min on 16 vCPUs (Intel Xeon)"}, {"method": "r²SCAN0", "program": "our DFT code", "values": {"formation energy": -2.063}, "vCPU_hours": 0.47, "longest_run": "Our DFT code, r²SCAN0 relaxation (14 atoms, 16 k-points, 4 steps): 54 s on 16 vCPUs (AMD EPYC)"}, {"method": "r²SCANh", "program": "our DFT code", "values": {"formation energy": -2.005}, "vCPU_hours": 0.53, "longest_run": "Our DFT code, r²SCANh relaxation (14 atoms, 16 k-points, 4 steps): 67 s on 16 vCPUs (AMD EPYC)"}]}, "without_a_value": [{"methods": ["HSE06 in VASP"], "why": "Our set-up doesn't run it."}, {"methods": ["AM05 in VASP"], "why": "It ran, and gave no value of this that we count. Its report says: Elemental S couldn't be calculated in AM05, so there is no formation energy."}, {"methods": ["r²SCAN in ABINIT"], "why": "Our set-up doesn't run it."}, {"methods": ["r²SCAN-L in VASP"], "why": "Our set-up doesn't run it."}]}